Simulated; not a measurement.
{"step": "Mo(C2H4)F5* → MoF5* + C2H4*", "face": "Mo(110)", "about": "Part of a network of reactions for the thermal atomic layer deposition of Mo on itself. The slab was cut from the crystal at rev-vdW-DF2's lattice (a = 3.149 Å), and is 6.7 Å thick, with its lowest 50% of atoms held. In rev-vdW-DF2's tests of this slab with Cl, CO and an adatom, a finer k-mesh than the energies' moved an energy of adsorption by up to 0.03 eV (1.5%), a wider cell (where the site was the same) by 0.02 eV (0.8%), and more held layers by 0.02 eV (0.9%), where the percentages are of those energies' mean size. ", "method": "Plane-wave PAW DFT in our DFT code. rev-vdW-DF2 made the structures and vibrations, from starts that learned potentials proposed, and r²SCAN+rVV10, optB88-vdW and RPBE are single points on those structures. optB88-vdW is close kin to rev-vdW-DF2, so their agreement shows little, and RPBE has no dispersion, so it binds large fragments too weakly. A star marks what is adsorbed. Each fragment is alone in its cell on a clean face, where a film that grows is crowded and rough. Energies are electronic, with no zero-point energy unless they say so. The slab is Mo64, with its lowest 32 atoms held, in a cell of 1.12 nm² by 25 Å, with a dipole correction. Its k-mesh is 2×2 shifted for structures and 3×3 for energies, which are extrapolated from a Gaussian smearing of 0.2 eV. Each energy had a search for lower electronic states. rev-vdW-DF2's also tested for a magnet, and the other methods have spin only where it found one. Wavenumbers are with the slab held still, so by the reduced mass the stretch of a bond to one of its atoms is too low, by up to about half where that atom is much the lighter. Reactants and products are each at their lowest found, and apart, from runs that aren't among those timed here. For a metal complex that any cycle doses, a whole silane, H2, O2, O3 and N2O, that is only among the forms in which it lands from the gas. Atoms count as bonded within 1.22 times the sum of their covalent radii plus 0.1 Å, and hollows of different stacking aren't told apart.", "search": "The learned potential PET-MAD began 32 scans, and refined the lowest, which it also tried at 24 other places. Another learned potential climbed from 32 copies of the lowest tops. DFT tried 2 of the lowest paths, and a lower one may exist. Moves between sites and conformers are taken to be faster than the step. One calculator jumped between all these structures, which is the likely cause of any warning on its trajectory's energy.", "known_errors": ["Against 15 barriers of small molecules on Ru, Rh, Ir and NiAl, derived from measurements (three are those of functionals that match molecular beams, one of them RPBE), the mean absolute error was 0.41 eV (46% of the mean size) in rev-vdW-DF2, 0.50 (55%) in r²SCAN+rVV10, 0.35 (39%) in optB88-vdW and 0.16 (18%) in RPBE. On average rev-vdW-DF2 put the 7 from the gas 0.56 eV (77%) too low, the 5 splittings on the surface 0.29 eV (31%) too low and the 3 recombinations 0.28 eV (22%) too high. In rev-vdW-DF2, 29 differences between them of over 0.2 eV (0.87 on average) were 58% off, and 86% had the right sign. So rev-vdW-DF2 missed our pass mark (0.2 eV and 25%, with differences under 50% off and 85% right in sign). RPBE met it. Trends between faces are barely tested. No measured case had a halogen, a precursor or a large ligand, or was on Mo or a silicide.", "In all 26 whole reactions that were checked against tabulated enthalpies (of metal halides, carbonyls and RuO₄), all four methods put the way from the gaseous precursor to the film too far uphill, by a mean 1.6 to 1.9 eV a molecule (47% to 57% of the mean size). Their spread doesn't show this error, and how it's shared among the steps is unknown.", "A random 162 steps were searched again on PET-MAD alone, about three times as hard and from another seed. In rev-vdW-DF2 its top was over 0.1 eV lower (about 14% of a typical barrier) in 24, and that much higher in 11. Only 10 of the lower ones were converged saddles that lead to the products, and those were at most 0.5 eV lower.", "As a test of the program alone, VASP made r²SCAN+rVV10 single points on the same structures for 1099 steps of smaller fragments without spin. Its barriers differed from our DFT code's by a mean 0.004 eV (0.6% of their mean size), and by at most 0.03."], "outcome": "The top is a saddle that was converged on DFT's forces, with a negative curvature along its mode. DFT relaxations from its two sides gave the structures before and after it. Those could stop at 0.05 eV/Å, so either may be a shelf and no true minimum.", "top_above_the_reactants_eV": {"rev-vdW-DF2": 0.07, "r²SCAN+rVV10": 0.03, "optB88-vdW": 0.06, "RPBE": -0.01, "range": "0.08 eV, of values near zero (0.04 eV without RPBE)"}, "reaction_energy_eV": {"rev-vdW-DF2": -1.32, "r²SCAN+rVV10": -1.48, "optB88-vdW": -1.34, "RPBE": -1.52, "range": "0.20 eV, 14% of their mean size (0.16 eV without RPBE)", "signs": "agree"}, "rates": {"about": "By transition-state theory, at kT/h over the highest in free energy of the top and the two sides, with no tunnelling, diffusion or count of equivalent paths. Where two fragments meet, a constant is per site, and is to be multiplied by both coverages. The adsorbate's atoms vibrate harmonically on a rigid slab, with imaginary modes and those under 50 cm⁻¹ raised to that, which understates the entropy of what is loosely bound.", "°C": [200, 300, 400], "forward": {"rev-vdW-DF2_zero_point_change_to_the_top_eV": -0.01, "rev-vdW-DF2_prefactor_over_the_top_at_300_°C_per_s": "5.7e+12", "log10_rate_constant_per_s": {"rev-vdW-DF2": [12.0, 12.2, 12.3], "r²SCAN+rVV10": [12.5, 12.5, 12.6], "optB88-vdW": [12.2, 12.3, 12.4], "RPBE": [12.9, 12.9, 12.9], "range": [0.9, 0.7, 0.6], "range_without_RPBE": [0.5, 0.3, 0.3]}}, "backward": {"rev-vdW-DF2_zero_point_change_to_the_top_eV": 0.02, "rev-vdW-DF2_prefactor_over_the_top_at_300_°C_per_s": "1.7e+12", "log10_rate_constant_per_s": {"rev-vdW-DF2": [-2.7, -0.1, 1.7], "r²SCAN+rVV10": [-4.0, -1.2, 0.8], "optB88-vdW": [-2.8, -0.2, 1.6], "RPBE": [-4.0, -1.2, 0.8], "range": [1.3, 1.1, 0.9], "range_without_RPBE": [1.3, 1.1, 0.9]}}}, "in_rev-vdW-DF2": {"apart": {"Mo(C2H4)F5*": "Mo to 4 Mo; C to 2 Mo; H to 1 Mo (×2); C to 3 Mo; F to 1 Mo (×3)", "MoF5*": "Mo to 4 Mo; F to 1 Mo (×4)", "C2H4*": "C to 2 Mo; H to 1 Mo (×2); C to 3 Mo"}, "along_the_path": {"before": {"eV_against_the_top_on_the_structures_mesh": -0.05, "parting_Mo1–C2_Å": 2.68, "bonded": "Mo to 4 Mo; C to 2 Mo; H to 1 Mo (×2); C to 3 Mo; F to 1 Mo (×3)"}, "top": {"eV_against_the_top_on_the_structures_mesh": 0.0, "parting_Mo1–C2_Å": 3.19, "bonded": "Mo to 4 Mo; C to 2 Mo; H to 1 Mo (×2); C to 3 Mo; F to 1 Mo (×3)"}, "after": {"eV_against_the_top_on_the_structures_mesh": -0.49, "parting_Mo1–C2_Å": 3.68, "bonded": "Mo to 4 Mo; C to 2 Mo; H to 1 Mo (×2); C to 3 Mo; F to 2 Mo; F to 1 Mo (×2)"}}, "at_the_top": {"bonds_to_the_slab_Å": {"Mo1–Mo(s)": [2.68, 2.86, 2.92, 3.16], "C2–Mo(s)": [2.23, 2.35], "H3–Mo(s)": [2.0], "C5–Mo(s)": [2.28, 2.45, 2.49], "H7–Mo(s)": [2.0], "F8–Mo(s)": [2.09], "F10–Mo(s)": [2.16], "F12–Mo(s)": [2.17]}, "own_bonds_Å": {"C2–H3": 1.16, "C2–C5": 1.5, "C5–H7": 1.16, "Mo1–F8": 2.05, "Mo1–F9": 1.9, "Mo1–F10": 2.06, "Mo1–F11": 1.92, "Mo1–F12": 2.05}, "bader_charge_e": -2.05, "bader_charges_e": {"Mo1": 1.87, "C2": -0.37, "C5": -0.47, "F8": -0.67, "F9": -0.61, "F10": -0.68, "F11": -0.59, "F12": -0.68}, "work_function_eV": {"clean": 4.84, "with_it": 5.72}, "d_band_centre_of_the_bonded_atoms_when_clean_eV": -0.21, "moment_of_the_cell_μB": 0.51, "largest_move_of_a_slab_atom_Å": 0.18, "wavenumbers_cm-1": "48i 58 74 93 135 143 177 187 206 213 249 287 300 330 355 362 410 413 419 446 466 556 596 652 706 832 948 992 1083 1117 1397 1405 2296 2367 2974 3036", "structure_Å": "Mo1 0.00 0.00 2.28; C2 -0.89 -3.04 1.88; H3 -0.66 -4.17 1.93; H4 -0.40 -2.66 2.79; C5 -2.37 -2.83 1.75; H6 -2.82 -2.16 2.49; H7 -2.94 -3.83 1.91; F8 1.50 1.37 2.00; F9 -1.47 -0.78 3.19; F10 -1.39 1.52 2.24; F11 0.53 0.40 4.08; F12 1.58 -1.31 2.30; Mo(s) -0.95 -1.65 0.14; Mo(s) -1.75 1.02 0.17; Mo(s) 1.78 -1.52 0.15; Mo(s) 0.94 1.06 0.01; Mo(s) 0.06 -4.19 0.06; Mo(s) -2.78 -4.17 -0.05; Mo(s) -3.65 -1.56 0.04"}}, "run_times": ["a search for a fragment's poses with the learned potential PET-MAD (76 atoms): 1,117 s on 16 vCPUs (Intel Xeon).", "a search for a step's saddles with the learned potential PET-MAD (76 atoms): 873 s on 16 vCPUs (AMD EPYC).", "rev-vdW-DF2 search for a saddle and its ends in our DFT code, with the learned potential PET-MAD choosing the steps (76 atoms): 1,066 s on 16 vCPUs (Intel Xeon).", "rev-vdW-DF2 relaxation of a slab in our DFT code (64 atoms): 29 s on 16 vCPUs (AMD EPYC).", "rev-vdW-DF2 single point on a slab in our DFT code, with a search for lower electronic states, 3 runs (64 to 76 atoms): 20 to 402 s each on 16 vCPUs (AMD EPYC).", "r²SCAN+rVV10 single point on a slab in our DFT code, with a search for lower electronic states, 2 runs (64 to 76 atoms): 166 to 350 s each on 16 vCPUs (AMD EPYC).", "optB88-vdW single point on a slab in our DFT code, with a search for lower electronic states, 2 runs (64 to 76 atoms): 41 to 444 s each on 16 vCPUs (AMD EPYC, Intel Xeon).", "RPBE single point on a slab in our DFT code, with a search for lower electronic states, 2 runs (64 to 76 atoms): 45 to 191 s each on 16 vCPUs (AMD EPYC).", "searches for saddles and their ends with a learned potential, and not DFT (76 atoms): 35 s on one shared H100.", "rev-vdW-DF2 force constants of an adsorbate by finite differences in our DFT code, 2 runs (76 atoms): 842 to 1,632 s each on 16 vCPUs (AMD EPYC, Intel Xeon)."]}